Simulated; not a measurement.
{"formula": "HfTiSe4", "space_group": "C2/m", "property": "electric field gradients and quadrupole couplings", "method": {"name": "r²SCAN+rVV10", "program": "dft", "known_error": "In our tests on 74 crystals, 83 quadrupole couplings of various elements lay typically 10% from the measured ones, and within 25% four times in five, though small ones can be far off."}, "notes": ["The gradients are for atoms at rest. Vzz is the tensor's principal value of largest size. A coupling is the size of eQVzz/h, for the isotope's tabulated quadrupole moment Q (Stone, IAEA, INDC(NDS)-0833, 2021). A site's number counts its element's sites in the structure's order.", "Spin–orbit coupling is left out, which can move the gradients at and beside Hf. In our tests it moved some heavy elements' by next to nothing, and Bi's in Bi₂Se₃ by over half."], "caution": "The crystal's structure or ground state is in some doubt; see the notes after the results.", "structure": {"cell": {"a": 13.824, "b": 3.657, "c": 6.335, "beta": 117.37}, "sites": [["Hf", "2a", 0, 0, 0], ["Ti", "2d", 0, 0.5, 0.5], ["Se", "4i", 0.1238, 0, 0.4668], ["Se", "4i", 0.3734, 0, 0.0491]], "relaxed_in": "r²SCAN+rVV10", "starting_structure": "a calculated one from the Alexandria database"}, "values": {"sites": {"Hf": {"Vzz_1e21_V_per_m2": -7.1, "asymmetry": 0.11, "isotope": "177Hf", "quadrupole_coupling_size_MHz": 579, "highest_NQR_line_MHz": 124}, "Ti": {"Vzz_1e21_V_per_m2": -1.71, "asymmetry": 0.09, "Vzz_axis": "at 46° to its shortest bond (to Se)", "isotope": "49Ti", "quadrupole_coupling_size_MHz": 10.2, "highest_NQR_line_MHz": 2.18}, "Se1": {"Vzz_1e21_V_per_m2": -4.26, "asymmetry": 0.69}, "Se2": {"Vzz_1e21_V_per_m2": 4.07, "asymmetry": 0.14}}}, "ground_state": {"method": "r²SCAN+rVV10", "program": "dft", "energy_above_hull_meV_per_atom": 16, "magnetic_order": "none"}, "notes_on_the_results": {"notes": ["The remaining notes are on the crystal's structure and ground state.", "In r²SCAN+rVV10, a gap as narrow as this crystal's is often half the real one, or less.", "Spin–orbit coupling takes the ground state's density of states at the Fermi level from 0.00 to 0.05 per eV per atom."]}, "run_times": {"this_property": ["r²SCAN+rVV10 single point with electric field gradients, 2 runs (6 atoms): 16 s (1,296 k-points) and 32 s (3,000 k-points) on 16 vCPUs (AMD EPYC)."]}}